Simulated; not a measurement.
{"formula": "LaPd2F8", "space_group": "C2/m", "property": "relaxed structure and formation energy", "method": {"name": "r²SCAN", "program": "dft", "known_error": "On oxides and halides in our tests, it missed measured formation enthalpies by 0.07 eV per atom and volumes by 1% on average. Its competing phases and elements may have used any of our builds. Put on one zero, their energies agreed within 0.13 meV per atom in nine of ten, but about one magnetic run in fifty ended in another state."}, "notes": ["The hull is built from a list of measured and predicted phases of these elements, in the same method. Most of those were relaxed by a learned potential and then loosely by DFT, which in a few left the potential's cell as it was.", "In our tests the cohesive energies of 22 transition metals missed by 0.4 eV per atom on average, and a compound carries its elements' errors in proportion.", "A label such as F1 counts that element's sites, in the structure's order.", "The formation energy is relative to double hcp La, fcc Pd (ferromagnetic in r²SCAN, unlike the real metal; the moments lower that metal by about 10 meV per Pd atom) and F₂ molecules.", "Our list of phases has no other structure of this formula, so none was compared.", "Its gap is called direct or indirect in the zone of the magnetic cell, which is twice as large as the crystal's primitive cell and folds its bands.", "r²SCAN can choose the wrong magnetic order, or give one to a crystal that really has none."], "caution": "Some of these results are doubtful; see the notes after them.", "structure": {"cell": {"a": 7.958, "b": 7.82, "c": 5.714, "beta": 113.01}, "sites": [["La", "2a", 0, 0, 0], ["Pd", "4i", 0.4296, 0, 0.7474], ["F", "4i", 0.1893, 0, 0.7595], ["F", "4i", 0.3319, 0, 0.2836], ["F", "8j", 0.0721, 0.2519, 0.2595]], "relaxed_in": "r²SCAN", "before_relaxation": {"source": "a calculated one from the Alexandria database", "space_group": "C2/m", "cell": {"a": 9.965, "b": 7.401, "c": 4.992, "beta": 94.26}, "sites": [["La", "2a", 0, 0, 0], ["Pd", "4i", 0.3844, 0, 0.7415], ["F", "4i", 0.1832, 0, 0.7377], ["F", "4i", 0.4166, 0, 0.2495], ["F", "8j", 0.1122, 0.2299, 0.2512]]}}, "values": {"formation_energy_eV_per_atom": -2.515, "energy_above_hull_meV_per_atom": 49, "cohesive_energy_eV_per_atom": 4.26, "band_gap_eV": 1.13, "gap_is_direct": false, "least_direct_gap_eV": 1.16, "density_g_per_cm3": 5.11, "volume_Å3_per_atom": 14.88, "magnetic_order": "antiferromagnetic", "kind_of_order_is_decided_in_this_method": true, "net_moment_μB_per_formula_unit": 0.0, "dimensions_of_bonding": 3, "is_polar": false, "nearest_neighbours_Å": {"Pd–F": 1.94, "La–F": 2.4}, "neighbours": {"La": "8 F (6 at 2.40 and 2 at 2.50 Å) [LaF₈ cube]", "Pd": "5 F (3 at 1.94, 1 at 1.97 and 1 at 2.45 Å) and 1 Pd at 2.66 Å [PdF₄ square]", "F1": "1 Pd at 1.94 Å and 1 La at 2.40 Å", "F2": "2 Pd at 1.97 and 2.45 Å and 1 La at 2.50 Å", "F3": "1 Pd at 1.94 Å and 1 La at 2.40 Å"}, "lowest_mixture_of_other_formulas": [{"formula": "LaF3", "space_group": "P-3c1", "share_of_atoms": 0.364, "formation_energy_eV_per_atom": -4.508, "structure_is_from": "the Materials Project"}, {"formula": "PdF3", "space_group": "R-3", "share_of_atoms": 0.364, "formation_energy_eV_per_atom": -1.483, "structure_is_from": "our own calculations"}, {"formula": "PdF2", "space_group": "Pa-3", "share_of_atoms": 0.273, "formation_energy_eV_per_atom": -1.412, "structure_is_from": "the Materials Project"}], "energy_above_that_mixture_meV_per_atom": 49}, "notes_on_the_results": {"notes": ["DFT reaches this structure both by itself and after a learned potential has taken the relaxation's first steps. No distortion of lower symmetry was looked for, except any that an order of spins or orbitals brings, so the crystal may be unstable against one.", "The crystal's relaxation moved far from the starting structure.", "Through its 8 F, La shares corners with 10 Pd. Through its 5 F, Pd shares an edge with 1 Pd, and corners with 5 La.", "The strongest bonds, judged by their lengths, form a three-dimensional network, which would be layers without the Pd–F bonds of 2.45 Å or more.", "The PdF₂ in the mixture lies 2 meV per atom below its usual form, which is in space group P4_2/mnm (COD 2310524).", "Without a U, the gap in r²SCAN of a compound with moments on an open d shell can be several times too narrow."]}, "run_times": {"relaxation_and_ground_state": ["The learned potential PET-MAD, first guess at the structure, which DFT may not use (11 atoms): 18 s on 4 vCPUs (AMD EPYC).", "r²SCAN single point, 6 runs (11 atoms): from 8 s (120 k-points, light settings) to 17 s (144 k-points, spin-polarised, light settings) on 4 vCPUs (AMD EPYC), summing to 72 s.", "r²SCAN single point, 19 runs (spin-polarised): from 8 s (22 atoms, 60 k-points, light settings) to 13 s (22 atoms, 96 k-points, light settings) on 16 vCPUs (AMD EPYC), summing to 3.2 min.", "r²SCAN relaxation, 9 runs (spin-polarised): from 8 s (11 atoms, 90 k-points, 2 steps) to 59 s (11 atoms, 256 k-points, 18 steps) on 16 vCPUs (AMD EPYC), summing to 3.0 min.", "r²SCAN single point (11 atoms, 120 k-points, spin-polarised, light settings): 76 s on 4 vCPUs (AMD EPYC).", "r²SCAN single point with band energies, 2 runs (22 atoms, 120 k-points, spin-polarised): 36 s (bands at 60 k-points) and 42 s (bands at 116 k-points) on 16 vCPUs (AMD EPYC).", "Together these used 2.2 vCPU-hours."]}}